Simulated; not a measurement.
{"formula": "GaCrVO6", "space_group": "P4_2nm", "property": "effective masses", "method": {"name": "r²SCAN+U without spin–orbit coupling or phonons, as the bare bands' conductivity masses, averaged over each edge's carriers at 300 K", "program": "The DFT code and BoltzTraP2 26.3.1"}, "notes": ["A carrier's mass is the harmonic mean over directions.", "The distance to the next band is the least at one k-point, among the states within 0.1 eV of the edge.", "A density-of-states mass is that of one band with both spins which would hold as many carriers.", "The moments are held in their order, which a real crystal may have lost at 300 K. Another order, even of nearly the same energy, can halve or double a heavy mass.", "These masses can depend strongly on the U, and with the same U two codes differed by a quarter in one of our tests. Real carriers in such a crystal may hop as small polarons, which are left out.", "The remaining notes are on the crystal's structure and ground state.", "r²SCAN+U can choose the wrong magnetic order, or give one to a crystal that really has none."], "caution": "Some of these results are doubtful; see the notes after them.", "values": {"electron_mass_mₑ": 4.2, "electron_masses_by_direction_mₑ": {"in the ab plane": 3.1, "along c": 17}, "electron_density_of_states_mass_mₑ": 4.2, "effective_density_of_conduction_states_at_300_K_per_cm3": 2.2e+20, "conduction_bottom_at": "Γ", "distance_to_the_next_conduction_band_of_its_spin_eV": 0.0, "distance_to_the_conduction_bottom_of_the_other_spin_eV": 0.78, "hole_mass_mₑ": 1.6, "hole_masses_by_direction_mₑ": {"in the ab plane": 1.3, "along c": 3.7}, "hole_density_of_states_mass_mₑ": 1.5, "effective_density_of_valence_states_at_300_K_per_cm3": 4.7e+19, "valence_top_at": "Z", "distance_to_the_next_valence_band_of_its_spin_eV": 0.0, "distance_to_the_valence_top_of_the_other_spin_eV": 0.35}, "structure": {"cell": {"a": 4.461, "c": 8.743}, "sites": [["Ga", "2a", 0, 0, 0], ["Cr", "2a", 0, 0, 0.3316], ["V", "2a", 0, 0, 0.6591], ["O", "4c", 0.1924, 0.1924, 0.5081], ["O", "4c", 0.2026, 0.2026, 0.8301], ["O", "4c", 0.2035, 0.2035, 0.1728]], "relaxed_in": "r²SCAN+U (U = 1 eV on Cr and 1 eV on V)", "starting_structure": "a calculated one from the Alexandria database"}, "ground_state": {"method": "r²SCAN+U", "program": "dft", "energy_above_hull_meV_per_atom": 89, "magnetic_order": "ferromagnetic"}, "notes_on_the_results": {"notes": ["Two bands of one spin meet at the valence top, to within 5 meV.", "HSE06 puts the valence top at Γ, so the holes' masses may differ from these.", "The gap of these bands, 0.32 eV, is well under HSE06's, 1.50, but HSE06 can overstate the gaps of such compounds, so either may be the nearer.", "The real crystal may be a metal, without these band edges.", "The remaining notes are on the crystal's structure and ground state.", "In our tests on oxides of tetravalent or pentavalent Cr, so narrow a gap in r²SCAN with a U was typically a quarter of HSE06's. So it may be several times too narrow, though the only one that we could set against measurement was too wide."], "on_the_method": {"known_error": "We have no test on magnets or on bands as narrow as its electrons', whose masses depend strongly on the functional and the U, and whose real carriers often hop as small polarons."}}, "run_times": {"this_property": ["r²SCAN+U single point with band energies, 7 runs (18 atoms, 288 k-points, spin-polarised): from 16 s (bands at 40 k-points) to 79 s (bands at 320 k-points) on 16 vCPUs (AMD EPYC), summing to 4.6 min.", "BoltzTraP2, band interpolation and Boltzmann transport (18 atoms, 7 bands, 370 irreducible k-points): 15 s on 4 vCPUs (AMD EPYC).", "Together these used 75 vCPU-minutes."]}}